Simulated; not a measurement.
{"formula": "La2FePd3As4", "space_group": "P-4m2", "property": "Bader charges", "method": {"name": "r²SCAN, with Bader's analysis of the density", "program": "our DFT code", "known_error": "In our tests on over 100 crystals, our DFT code's and VASP's mean charges of an element differed by 0.01 e in the median, and by about 0.3 e at most, in perchlorates, where our DFT code's match a calculation with all the electrons."}, "notes": ["Sites are numbered by element in the order of the structure's list, and are given only where an element's atoms differ by 0.05 e or more.", "A Bader charge is not an oxidation state: in a salt it's usually smaller, and in an alloy it also counts how the atoms share the space.", "Our own script averages the atoms' charges, and gives any maximum of the density on a bond between two like atoms of a non-metal or metalloid to those atoms.", "Electrons between the atoms, as in an electride, count as an atom's unless the density has a maximum there.", "The remaining notes are on the crystal's structure and ground state.", "r²SCAN puts the magnetic metals Cr, Fe and Co too low in energy beside many of their compounds, so one that has been made can seem unstable, most of all where that element is among its competing phases.", "r²SCAN can give a metal moments that are too large, or that the real one lacks, and can choose the wrong order."], "structure": {"cell": {"a": 4.417, "c": 9.976}, "sites": [["La", "2g", 0, 0.5, 0.255], ["Fe", "1a", 0, 0, 0], ["Pd", "1b", 0.5, 0.5, 0], ["Pd", "2g", 0, 0.5, 0.621], ["As", "1c", 0.5, 0.5, 0.5], ["As", "1d", 0, 0, 0.5], ["As", "2g", 0, 0.5, 0.8731]], "relaxed_in": "r²SCAN", "starting_structure": "a calculated one from the Alexandria database"}, "values": {"mean_charges_e": {"La": 1.62, "Fe": 0.4, "Pd": -0.49, "As": -0.54}, "charges_of_unlike_sites_e": {"As1": -0.32, "As2": -0.32, "As3": -0.76}, "mean_basin_volumes_Å3": {"La": 21.8, "Fe": 14.2, "Pd": 18.8, "As": 20.1}}, "ground_state": {"method": "r²SCAN", "program": "our DFT code", "energy_above_hull_meV_per_atom": 47, "magnetic_order": "antiferromagnetic"}, "run_times": {"this_property": ["Our DFT code, r²SCAN single point with Bader charges (20 atoms, 243 k-points, spin-polarised): 63 s on 16 vCPUs (AMD EPYC)."]}}